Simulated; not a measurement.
{"formula": "Cs2AlF5", "space_group": "Pmn2_1", "property": "Bader charges", "method": {"name": "r²SCAN, with Bader's analysis of the density", "program": "our DFT code", "known_error": "In our tests on over 100 crystals, our DFT code's and VASP's mean charges of an element differed by 0.01 e in the median, and by about 0.3 e at most, in perchlorates, where our DFT code's match a calculation with all the electrons."}, "notes": ["A Bader charge is not an oxidation state: in a salt it's usually smaller, and in an alloy it also counts how the atoms share the space.", "Our own script averages the atoms' charges, and gives any maximum of the density on a bond between two like atoms of a non-metal or metalloid to those atoms.", "The remaining notes are on the crystal's structure and ground state.", "The gap of a halide in r²SCAN is typically 25 to 35% too narrow, by our tests."], "values": {"mean_charges_e": {"Cs": 0.93, "Al": 2.63, "F": -0.9}, "mean_basin_volumes_Å3": {"Cs": 34.8, "Al": 3.1, "F": 15.6}}, "structure": {"cell": {"a": 6.323, "b": 12.727, "c": 11.46}, "sites": [["Cs", "2a", 0, 0.0096, 0], ["Cs", "2a", 0, 0.2343, 0.3303], ["Cs", "2a", 0, 0.3537, 0.9554], ["Cs", "2a", 0, 0.5618, 0.682], ["Cs", "2a", 0, 0.6644, 0.0372], ["Cs", "2a", 0, 0.819, 0.3317], ["Al", "2a", 0, 0.0899, 0.6649], ["Al", "2a", 0, 0.5281, 0.3241], ["Al", "2a", 0, 0.8775, 0.6716], ["F", "2a", 0, 0.1574, 0.7973], ["F", "2a", 0, 0.4408, 0.1973], ["F", "2a", 0, 0.6184, 0.4459], ["F", "2a", 0, 0.8122, 0.8059], ["F", "2a", 0, 0.9809, 0.5493], ["F", "4b", 0.1867, 0.9849, 0.7282], ["F", "4b", 0.209, 0.1539, 0.5965], ["F", "4b", 0.2031, 0.6089, 0.2559], ["F", "4b", 0.2101, 0.8105, 0.607], ["F", "4b", 0.2032, 0.4479, 0.3924]], "relaxed_in": "r²SCAN", "starting_structure": "a measured one from the Crystallography Open Database"}, "ground_state": {"method": "r²SCAN", "program": "our DFT code", "energy_above_hull_meV_per_atom": 0, "magnetic_order": "none"}, "run_times": {"this_property": ["Our DFT code, r²SCAN single point with Bader charges (48 atoms, 54 k-points): 52 s on 16 vCPUs (AMD EPYC)."]}}